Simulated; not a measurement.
{"formula": "C8H10N2O7S", "space_group": "P-1", "property": "band gap", "method": {"name": "HSE06, without phonons or spin–orbit coupling, but for the values that name the coupling", "program": "dft", "known_error": "In our tests on crystals of molecules or rare-gas atoms, HSE06's gap was 2 to 4.6 eV narrower than our G₀W₀'s and 3.8 narrower than one measured band gap, though 0.3 above one edge of absorption."}, "notes": ["Coordinates of k are in the reciprocal axes of the conventional cell."], "structure": {"cell": {"a": 7.123, "b": 8.845, "c": 9.883, "alpha": 82.9, "beta": 71.35, "gamma": 65.45}, "sites": [["C", "2i", 0.0225, 0.2643, 0.0001], ["C", "2i", 0.2006, 0.6933, 0.5977], ["C", "2i", 0.2143, 0.5349, 0.578], ["C", "2i", 0.2303, 0.7942, 0.482], ["C", "2i", 0.2658, 0.4757, 0.4392], ["C", "2i", 0.2774, 0.7366, 0.3444], ["C", "2i", 0.288, 0.3064, 0.4206], ["C", "2i", 0.2974, 0.5787, 0.3225], ["H", "2i", 0.0322, 0.4097, 0.137], ["H", "2i", 0.0522, 0.1015, 0.8567], ["H", "2i", 0.1662, 0.7362, 0.7041], ["H", "2i", 0.1973, 0.3344, 0.6573], ["H", "2i", 0.2189, 0.9173, 0.4982], ["H", "2i", 0.292, 0.1157, 0.8542], ["H", "2i", 0.2573, 0.7262, 0.9934], ["H", "2i", 0.2846, 0.2884, 0.0208], ["H", "2i", 0.3396, 0.5328, 0.2157], ["H", "2i", 0.3548, 0.1469, 0.2786], ["O", "2i", 0.0739, 0.9913, 0.2105], ["O", "2i", 0.1766, 0.4425, 0.6937], ["O", "2i", 0.1881, 0.6807, 0.9447], ["O", "2i", 0.2592, 0.2139, 0.522], ["O", "2i", 0.3414, 0.2622, 0.2862], ["O", "2i", 0.4, 0.7732, 0.069], ["O", "2i", 0.4253, 0.957, 0.2201], ["N", "2i", 0.1279, 0.1566, 0.8934], ["N", "2i", 0.1216, 0.3253, 0.0563], ["S", "2i", 0.294, 0.8743, 0.2013]], "relaxed_in": "r²SCAN+rVV10", "starting_structure": "a measured one from the Crystallography Open Database"}, "values": {"band_gap_eV": 4.17, "gap_type": "direct", "valence_top_at": "zone-boundary point k = (0, 0.5, −0.5)", "conduction_bottom_at": "zone-boundary point k = (0, 0.5, −0.5)", "least_direct_gap_eV": 4.17, "band_gap_with_spin_orbit_eV": 4.17}, "ground_state": {"method": "r²SCAN+rVV10", "program": "dft", "energy_above_hull_meV_per_atom": 144, "band_gap_eV": 3.36, "magnetic_order": "none"}, "notes_on_the_results": {"notes": ["Spin–orbit coupling doesn't change the gap in r²SCAN on this structure, and so is taken not to change HSE06's.", "The remaining notes are on the crystal's structure and ground state.", "Its volume ends 5% smaller than in the measured structure from which it began. The calculation leaves out thermal and zero-point expansion."]}, "run_times": {"this_property": ["HSE06 single point with band energies (56 atoms, 12 k-points, bands at 6 k-points): 37 s on 16 vCPUs (Intel Xeon).", "r²SCAN single point, 2 runs (56 atoms): 7 s (24 k-points) and 26 s (90 k-points) on 16 vCPUs.", "r²SCAN single point with band energies, 2 runs (56 atoms, 24 k-points): 13 s (bands at 52 k-points) and 18 s (bands at 94 k-points) on 16 vCPUs (AMD EPYC).", "r²SCAN+SOC single point with band energies (56 atoms, 24 k-points, with a search for the band edges over many further k-points): 34 s on 16 vCPUs (AMD EPYC).", "Together these used 36 vCPU-minutes.", "Of these, the runs added for a study of the band edges with spin–orbit coupling (methods run: r²SCAN, r²SCAN+SOC) used 26 vCPU-minutes.", "A calculation may also rest on runs that weren't added for it."]}}